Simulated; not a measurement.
{"formula": "Rh4PtGa5", "space_group": "P4/mmm", "property": "Bader charges", "method": {"name": "r²SCAN, with Bader's analysis of the density", "program": "our DFT code", "known_error": "In our tests on over 100 crystals, our DFT code's and VASP's mean charges of an element differed by 0.01 e in the median, and by about 0.3 e at most, in perchlorates, where our DFT code's match a calculation with all the electrons."}, "notes": ["Sites are numbered by element in the order of the structure's list, and are given only where an element's atoms differ by 0.05 e or more.", "A Bader charge is not an oxidation state: in a salt it's usually smaller, and in an alloy it also counts how the atoms share the space.", "Our own script averages the atoms' charges, and gives any maximum of the density on a bond between two like atoms of a non-metal or metalloid to those atoms.", "Electrons between the atoms, as in an electride, count as an atom's unless the density has a maximum there.", "The values leave out spin–orbit coupling."], "structure": {"cell": {"a": 2.936, "c": 16.027}, "sites": [["Rh", "2g", 0, 0, 0.2086], ["Rh", "2g", 0, 0, 0.4038], ["Pt", "1a", 0, 0, 0], ["Ga", "1d", 0.5, 0.5, 0.5], ["Ga", "2h", 0.5, 0.5, 0.1095], ["Ga", "2h", 0.5, 0.5, 0.3059]], "relaxed_in": "r²SCAN", "starting_structure": "a calculated one from the Alexandria database"}, "values": {"mean_charges_e": {"Rh": -0.66, "Pt": -0.79, "Ga": 0.69}, "charges_of_unlike_sites_e": {"Ga1": 0.68, "Ga2": 0.72, "Ga3": 0.66}, "mean_basin_volumes_Å3": {"Rh": 16.2, "Pt": 18.9, "Ga": 10.9}}, "ground_state": {"method": "r²SCAN", "program": "our DFT code", "energy_above_hull_meV_per_atom": 50, "magnetic_order": "none"}, "run_times": {"this_property": ["Our DFT code, r²SCAN single point with Bader charges (10 atoms, 676 k-points): 30 s on 4 vCPUs (Intel Xeon)."]}}